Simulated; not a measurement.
{"series": "CoI2*, on the clean faces of conductors", "what_changes": "the face", "about": "These values are gathered from the members' own records, and the series may have further members that aren't given here. A pair of members is compared in the methods that have both. The methods disagree on it if two put it in opposite orders, each by more than any stated margin, and it's otherwise too close to tell if one is within that margin. Signs are counted likewise. A percentage is null where the mean size is within the margin. Agreement between methods doesn't show that they're right.", "quantities": [{"quantity": "the energy of CoI2(g) → CoI2*, in eV", "methods_and_checks": ["Plane-wave PAW DFT. rev-vdW-DF2 made the structures and vibrations, from starts that learned potentials proposed, and r²SCAN+rVV10, optB88-vdW and RPBE are single points on those structures. optB88-vdW is close kin to rev-vdW-DF2, so their agreement shows little, and RPBE has no dispersion, so it binds large fragments too weakly. A star marks what is adsorbed. Each fragment is alone in its cell on a clean face, where a film that grows is crowded and rough. Energies are electronic, with no zero-point energy unless they say so. Against 9 binding energies of H, O and small molecules on Ru, Rh and Ir, derived from measurements, the mean absolute error was 0.33 eV (29% of the mean size) in rev-vdW-DF2, 0.49 (43%) in r²SCAN+rVV10, 0.33 (29%) in optB88-vdW and 0.29 (25%) in RPBE. In rev-vdW-DF2, all of them were too strong. RPBE's error is mostly that of NH₃ and two alkanes, which it binds too weakly or not at all. In rev-vdW-DF2, 7 differences between them of over 0.2 eV (0.61 on average) were 25% off, and 100% had the right sign. So rev-vdW-DF2 missed our pass mark (0.2 eV and 25%, with differences under 50% off and 85% right in sign). Trends between faces are barely tested. No measured case had a halogen, a precursor or a large ligand, or was on Mo or a compound. In all 26 whole reactions that were checked against tabulated enthalpies (of metal halides, carbonyls and RuO₄), all four methods put the way from the gaseous precursor to the film too far uphill, by a mean 1.6 to 1.9 eV a molecule (47% to 57% of the mean size). Their spread doesn't show this error, and how it's shared among the steps is unknown."], "members": [{"member": "Co(0001)", "rev-vdW-DF2": -4.23, "r²SCAN+rVV10": -4.14, "optB88-vdW": -4.07, "RPBE": -2.52}, {"member": "CoAl(110)", "note": "It has a moment, but r²SCAN+rVV10 would make the whole slab a magnet. So that method ran without spin, and its energy includes rev-vdW-DF2's change with spin, of -0.13 eV. The solid metal has r²SCAN+rVV10's own change with spin, which is larger than rev-vdW-DF2's. So no energy against it is given in that method where the surface takes rev-vdW-DF2's. ", "rev-vdW-DF2": -4.06, "optB88-vdW": -3.85, "RPBE": -2.59}, {"member": "CoSi(100)", "rev-vdW-DF2": -4.49, "r²SCAN+rVV10": -4.0, "optB88-vdW": -4.35, "RPBE": -2.97}, {"member": "CoSi₂(110)", "rev-vdW-DF2": -4.04, "r²SCAN+rVV10": -3.4, "optB88-vdW": -3.84, "RPBE": -2.58}, {"member": "CoSi₂(111)", "rev-vdW-DF2": -4.01, "r²SCAN+rVV10": -3.5, "optB88-vdW": -3.77, "RPBE": -2.62}], "agreement": {"margin": 0.05, "all methods but RPBE": {"on_each_member's_sign": {"agree": 5, "disagree": 0}, "on_each_pair's_order": {"agree": 6, "disagree": 2, "too_close_to_tell": 2}}, "all methods": {"on_each_member's_sign": {"agree": 5, "disagree": 0}, "on_each_pair's_order": {"agree": 3, "disagree": 5, "too_close_to_tell": 2}}, "optB88-vdW against rev-vdW-DF2": {"on_each_member's_sign": {"agree": 5, "disagree": 0}, "on_each_pair's_order": {"agree": 7, "disagree": 0, "too_close_to_tell": 3}, "mean_difference": 0.19, "mean_absolute_difference_as_percent_of_the_mean_size": 4.6, "mean_absolute_difference_in_changes_between_members_as_percent_of_their_mean_size": 21.7}, "r²SCAN+rVV10 against rev-vdW-DF2": {"on_each_member's_sign": {"agree": 4, "disagree": 0}, "on_each_pair's_order": {"agree": 4, "disagree": 1, "too_close_to_tell": 1}, "mean_difference": 0.433, "mean_absolute_difference_as_percent_of_the_mean_size": 10.3, "mean_absolute_difference_in_changes_between_members_as_percent_of_their_mean_size": 102.5}, "RPBE against rev-vdW-DF2": {"on_each_member's_sign": {"agree": 5, "disagree": 0}, "on_each_pair's_order": {"agree": 4, "disagree": 3, "too_close_to_tell": 3}, "mean_difference": 1.51, "mean_absolute_difference_as_percent_of_the_mean_size": 36.2, "mean_absolute_difference_in_changes_between_members_as_percent_of_their_mean_size": 60.9}}}]}